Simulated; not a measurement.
{"formula": "SbH4PO4F6", "space_group": "C2/c", "property": "Bader charges", "method": {"name": "r²SCAN+rVV10, with Bader's analysis of the density", "program": "our DFT code", "known_error": "In our tests on over 100 crystals, our DFT code's and VASP's mean charges of an element differed by 0.01 e in the median, and by about 0.3 e at most, in perchlorates, where our DFT code's match a calculation with all the electrons."}, "notes": ["A Bader charge is not an oxidation state: in a salt it's usually smaller, and in an alloy it also counts how the atoms share the space.", "Our own script averages the atoms' charges, and gives any maximum of the density on a bond between two like atoms of a non-metal or metalloid to those atoms.", "The values leave out spin–orbit coupling.", "The remaining notes are on the crystal's structure and ground state.", "In a crystal of molecules, the gap in r²SCAN+rVV10 was typically 35 to 45% narrower than by G₀W₀ in our tests."], "values": {"mean_charges_e": {"Sb": 3.41, "H": 0.68, "P": 3.9, "O": -1.43, "F": -0.72}, "mean_basin_volumes_Å3": {"Sb": 8.1, "H": 1.5, "P": 2.8, "O": 17.0, "F": 15.3}}, "structure": {"cell": {"a": 6.625, "b": 7.617, "c": 14.058, "beta": 95.48}, "sites": [["Sb", "4a", 0, 0, 0], ["H", "8f", 0.0454, 0.4519, 0.1059], ["H", "8f", 0.1995, 0.2085, 0.6925], ["P", "4e", 0, 0.3719, 0.25], ["O", "8f", 0.0144, 0.4981, 0.6667], ["O", "8f", 0.1807, 0.2454, 0.2687], ["F", "8f", 0.0162, 0.1096, 0.6225], ["F", "8f", 0.0873, 0.2127, 0.0592], ["F", "8f", 0.2271, 0.4398, 0.5128]], "relaxed_in": "r²SCAN+rVV10", "starting_structure": "a calculated one from the Materials Project"}, "ground_state": {"method": "r²SCAN+rVV10", "program": "our DFT code", "energy_above_hull_meV_per_atom": 0, "magnetic_order": "none"}, "run_times": {"this_property": ["Our DFT code, r²SCAN+rVV10 single point with Bader charges (32 atoms, 120 k-points): 22 s on 16 vCPUs (AMD EPYC)."]}}